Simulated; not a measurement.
{"formula": "YFeIrO6", "space_group": "P-31c", "property": "electronic permittivity and Born charges", "method": {"name": "HSE06 perturbation theory, with the ions held, on the structure from r²SCAN+U (U = 2.5 eV on Fe), in its magnetic order", "program": "dft", "known_error": "In our tests of HSE06 on 15 magnetic insulators, beside four in which it gave no value or didn't finish, the electronic permittivity was typically 6% from the measured one, and no crystal's mean error was much over 10%, except in two compounds of Eu, whose values were 20 and 51% too high, but no tested crystal had a moment on a 4d or 5d metal."}, "notes": ["The indices and the reflectance, at normal incidence, hold well below the gap and above the vibrations, and the polarisability is by Clausius and Mossotti's relation. A single permittivity is a mean over directions, and the single index and the reflectance follow from the mean electronic permittivity. The principal indices are listed lowest first, and the birefringence is their spread.", "Tensors have x along a and y in the plane of a and b, and a Born tensor is that of the atom at its site's listed position, with a row for each direction of the field.", "The structure's stability wasn't tested in HSE06.", "The values leave out spin–orbit coupling.", "The remaining notes are on the crystal's structure and ground state.", "The magnetic orders were compared without spin–orbit coupling, which is strong on Ir, and can change which is lowest.", "r²SCAN+U can choose the wrong magnetic order, or give one to a crystal that really has none."], "caution": "Some of these results are doubtful; see the notes after them.", "values": {"electronic_permittivity": 8.4, "refractive_index": 2.9, "principal_refractive_indices": [2.872, 2.872, 2.951], "birefringence": 0.079, "reflectance_below_the_gap": 0.237, "electronic_polarisability_Å3_per_formula_unit": 17.7, "electronic_permittivity_tensor": [[8.25, 0, 0], [0, 8.25, 0], [0, 0, 8.71]], "born_charges_e": [{"site": "Y", "mean": 3.9, "tensor": [[4.81, 0, 0], [0, 4.81, 0], [0, 0, 2.06]]}, {"site": "Fe", "mean": 5.94, "tensor": [[5.77, -2.04, 0], [2.04, 5.77, 0], [0, 0, 6.28]]}, {"site": "Ir", "mean": 8.2, "tensor": [[8.02, 0, 0], [0, 8.02, 0], [0, 0, 8.55]]}, {"site": "O", "mean": -3.01, "tensor": [[-2.58, -1.09, -0.25], [-0.37, -3.63, -1.44], [-0.28, -2.09, -2.81]]}]}, "structure": {"cell": {"a": 5.292, "c": 8.571}, "sites": [["Y", "2c", "1/3", "2/3", 0.25], ["Fe", "2b", 0, 0, 0], ["Ir", "2d", "2/3", "1/3", 0.25], ["O", "12i", 0.0434, 0.353, 0.6228]], "relaxed_in": "r²SCAN+U (U = 2.5 eV on Fe)", "starting_structure": "a calculated one from the Alexandria database"}, "ground_state": {"method": "r²SCAN+U", "program": "dft", "energy_above_hull_meV_per_atom": 168, "magnetic_order": "ferrimagnetic"}, "notes_on_the_results": {"notes": ["Where the gap without exact exchange is narrow or closed, as it is here, HSE06's electronic permittivity can be far off.", "The remaining notes are on the crystal's structure and ground state.", "The crystal has moments on Ir, which has no U, and in our tests on such compounds so narrow a gap in r²SCAN+U was typically a seventh of HSE06's."]}, "run_times": {"this_property": ["HSE06 single point (18 atoms, 48 k-points, spin-polarised): 2.5 min on 16 vCPUs (Intel Xeon).", "HSE06 DFPT permittivity and Born charges with their ground state (18 atoms, 48 k-points, further k-points of its own for the field's response, spin-polarised): 6.4 min on 32 vCPUs (Intel Xeon).", "Together these used 4.1 vCPU-hours."]}}